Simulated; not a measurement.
{"formula": "FeRh2Pt", "space_group": "P4/mmm", "property": "Bader charges", "method": {"name": "r²SCAN, with Bader's analysis of the density", "program": "our DFT code", "known_error": "In our tests on over 100 crystals, our DFT code's and VASP's mean charges of an element differed by 0.01 e in the median, and by about 0.3 e at most, in perchlorates, where our DFT code's match a calculation with all the electrons."}, "notes": ["A Bader charge is not an oxidation state: in a salt it's usually smaller, and in an alloy it also counts how the atoms share the space.", "Our own script averages the atoms' charges, and gives any maximum of the density on a bond between two like atoms of a non-metal or metalloid to those atoms.", "Electrons between the atoms, as in an electride, count as an atom's unless the density has a maximum there.", "The values leave out spin–orbit coupling.", "The remaining notes are on the crystal's structure and ground state.", "r²SCAN can give a metal moments that are too large, or that the real one lacks, and can choose the wrong order."], "structure": {"cell": {"a": 3.827, "c": 3.786}, "sites": [["Fe", "1a", 0, 0, 0], ["Rh", "2e", 0, 0.5, 0.5], ["Pt", "1c", 0.5, 0.5, 0]], "relaxed_in": "r²SCAN", "starting_structure": "a calculated one from the Alexandria database"}, "values": {"mean_charges_e": {"Fe": 0.88, "Rh": -0.14, "Pt": -0.6}, "mean_basin_volumes_Å3": {"Fe": 9.7, "Rh": 14.5, "Pt": 16.8}}, "ground_state": {"method": "r²SCAN", "program": "our DFT code", "energy_above_hull_meV_per_atom": 0, "magnetic_order": "ferromagnetic"}, "run_times": {"this_property": ["Our DFT code, r²SCAN single point with Bader charges (4 atoms, 3,718 k-points, spin-polarised): 95 s on 4 vCPUs (AMD EPYC)."]}}